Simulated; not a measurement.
{"formula": "MgO", "space_group": "Fm-3m", "property": "a dopant's or impurity's charge states, levels and formation energy", "of": {"defect": "Ni on Mg's site"}, "series": ["Guests on Mg's site in MgO (Fm-3m)", "Ni on Mg's site in different crystals"], "results": {"r²SCAN": {"method": {"name": "r²SCAN supercell at one k-point, searched from several starting structures in PBEsol, corrected for its size, and set against HSE06's band edges, with the energies of the states that are stable or nearly so from a larger supercell of 160 atoms", "program": "VASP 6.6.1 for the supercells and the alignment of the band edges, and our DFT code for the host's permittivities, gap in HSE06 and competing phases, with our own scripts for the search, the relaxations and the size correction", "known_error": "As it's run here, against 45 measured levels of 3d metals on a site (19 in Si or Ge), this method was 0.21 eV off on average, or 17% of the gap (101% at worst), and mostly too high, where guessing mid-gap is 24% off. Any that it didn't find in the gap (8) count as at its edge. That missed our pass mark, since it often mistook the change from one guest to another. As it's run here, 30 levels of 3d metals were 0.19 eV from measured ones on average, or 22% of their mean depth, and mostly too high. Any that it didn't find in the gap (1) count as at its edge. The tests of the method as it's run here weren't blind: the calculation, and our rules for which values count, were refined after results on those cases had been seen, though nothing was fitted to them. With earlier builds and no larger supercell, a blind test passed our mark on 28 levels of Ti to Cu, nearly all in tetrahedral semiconductors, whose depths were 0.18 eV from measured ones on average (21% of the mean depth), though both in gaps of over 3.5 eV were 0.8 eV too high. Formation energies were checked only for 8 interstitial 3d metals in Si, and were 0.43 eV (16%) from measured ones on average, and mostly too low.", "formation_energies": "They are VASP's, all lowered by 0.15 eV, which is our DFT code's difference from it on single points at a charge of 0, each with its own elements. That is because VASP's PAW files here are lighter."}, "values": {"host_band_gap_in_HSE06_eV": 6.54, "stable_charges": [2, 1, 0, -1], "further_charges_may_be_stable": true, "transition_levels": [{"charges": "+2/+1", "above_valence_band_eV": 1.11, "below_conduction_band_eV": 5.43}, {"charges": "+1/0", "above_valence_band_eV": 1.5, "below_conduction_band_eV": 5.04}, {"charges": "0/-1", "above_valence_band_eV": 5.64, "below_conduction_band_eV": 0.9}], "formation_energy_with_fermi_level_at_valence_band_top_eV": {"+2": -2.53, "+1": -1.42, "0": 0.08, "-1": 5.72}, "formation_energy_with_fermi_level_in_mid_gap_eV": null, "growth_for_these_energies": {"favours_the_defect": "most", "chemical_potentials_from_elements_at_0_K_eV": {"Ni": -1.44, "Mg": -4.85}, "in_equilibrium_with": ["solid Mg₃NiO₄ from the Materials Project"]}, "unpaired_electrons": {"+2": 0, "+1": 1, "0": 2, "-1": 1}, "capture_of_a_carrier": {"charge_before": 1, "captures": "electron", "zero_phonon_line_eV": 5.03, "relaxation_energy_eV": 1.32, "mean_phonon_energy_meV": 71, "huang_rhys_factor": 18.5, "classical_barrier_to_nonradiative_capture_eV": 2.62, "emission_peak_if_radiative_eV": 3.72, "emission_width_at_300_K_eV": 0.77}}, "bader_charges": {"method": "Bader's partition of r²SCAN's density in our DFT code, on VASP's structures and spins, in units of e. They are usually much smaller than formal charges.", "by_the_cell's_charge": {"+2": {"guest": 1.51, "atom_that_it_replaces": 1.74, "nearest_neighbours": [{"element": "O", "count": 6, "mean_charge": -1.45, "in_the_perfect_crystal": -1.74}]}, "+1": {"guest": 1.39, "atom_that_it_replaces": 1.74, "nearest_neighbours": [{"element": "O", "count": 6, "mean_charge": -1.56, "in_the_perfect_crystal": -1.74}]}, "0": {"guest": 1.21, "atom_that_it_replaces": 1.74, "nearest_neighbours": [{"element": "O", "count": 6, "mean_charge": -1.66, "in_the_perfect_crystal": -1.74}]}, "−1": {"guest": 0.64, "atom_that_it_replaces": 1.74, "nearest_neighbours": [{"element": "O", "count": 6, "mean_charge": -1.7, "in_the_perfect_crystal": -1.74}]}}}, "second_code": {"method": "Our DFT code repeated the stable states in r²SCAN as single points on VASP's structures and spins, with its own PAW files and its own energies of the elements. It then searched each for a lower electronic state, with the spin free and the atoms held. The structures, the band edges, any change in a larger supercell and any hydrogen-like estimate are taken from the first calculation, so those aren't checked.", "levels_above_valence_band": {"(+2/+1)": {"VASP_eV": 1.11, "dft_eV": 1.15, "difference_as_percent_of_the_gap": 0.6}, "(+1/0)": {"VASP_eV": 1.5, "dft_eV": 1.55, "difference_as_percent_of_the_gap": 0.7}, "(0/−1)": {"VASP_eV": 5.64, "dft_eV": 5.71, "difference_as_percent_of_the_gap": 1.2}}, "search_by_charge": {"+2": "It found no state more than 0.05 eV lower.", "+1": "It found no state more than 0.05 eV lower.", "0": "It found no state more than 0.05 eV lower.", "−1": "It found no state more than 0.05 eV lower."}}, "g0w0": {"method": "Our DFT code ran G₀W₀ from r²SCAN, without spin–orbit coupling, on the host's own cell, with a k-mesh of 5×5×5, and on the defect's closed shells, with the supercell's 78 sites and one k-point. A closed shell's quasiparticle gives the level with the atoms held, and our own code corrects that for the cell's size, taking its charge as a point. VASP's energy of the relaxation that follows is added where an electron leaves, and subtracted where one arrives. A level that takes several electrons at once is the mean of its steps. These levels weren't converged in the cell's size or checked against measurements, and a d or f level can depend strongly on the functional from which G₀W₀ starts.", "host's_gap_eV": 8.15, "levels": {"(+2/+1)": {"r²SCAN's_level_as_percent_of_HSE06's_gap": 17, "G₀W₀'s_level_above_its_valence_band_eV": 1.64, "as_percent_of_its_gap": 20, "steps": [{"from_charge": 2, "to_charge": 1, "G₀W₀'s_level_with_the_atoms_held_eV": 2.74, "r²SCAN's_relaxation_energy_eV": 1.19, "change_in_a_larger_supercell_eV": 0.1}]}}}}, "HSE06": {"method": {"name": "HSE06 supercell at one k-point, with the atoms relaxed from where r²SCAN left them after a search in PBEsol, and also from where the other hybrid did, and corrected for its size, with r²SCAN's changes of energy in a larger supercell of 160 atoms", "program": "Our DFT code, after the semilocal runs in VASP 6.6.1, with our own scripts for the search, the relaxations and the size correction", "known_error": "As it's run here, against 45 measured levels of 3d metals on a site (19 in Si or Ge), this method was 0.18 eV off on average, or 16% of the gap (101% at worst), where guessing mid-gap is 24% off. Any that it didn't find in the gap (7) count as at its edge. That missed our pass mark, since it often mistook the change from one guest to another. As it's run here, 30 levels of 3d metals were 0.18 eV from measured ones on average, or 21% of their mean depth. Any that it didn't find in the gap (5) count as at its edge. The tests of the method as it's run here weren't blind: the calculation, and our rules for which values count, were refined after results on those cases had been seen, though nothing was fitted to them."}, "values": {"host_band_gap_eV": 6.54, "stable_charges": [2, 1, 0, -1], "further_charges_may_be_stable": true, "transition_levels": [{"charges": "+2/+1", "above_valence_band_eV": 0.57, "below_conduction_band_eV": 5.96}, {"charges": "+1/0", "above_valence_band_eV": 1.0, "below_conduction_band_eV": 5.53}, {"charges": "0/-1", "above_valence_band_eV": 5.49, "below_conduction_band_eV": 1.05}], "capture_of_a_carrier": {"charge_before": -1, "captures": "hole", "zero_phonon_line_eV": 5.49, "relaxation_energy_eV": 1.38, "mean_phonon_energy_meV": 72, "huang_rhys_factor": 19.1, "classical_barrier_to_nonradiative_capture_eV": 3.05, "emission_peak_if_radiative_eV": 4.11, "emission_width_at_300_K_eV": 0.79}}}, "DD-RSH-CAM": {"method": {"name": "DD-RSH-CAM supercell at one k-point, with the atoms relaxed from where r²SCAN left them after a search in PBEsol, and also from where the other hybrid did, and corrected for its size, with r²SCAN's changes of energy in a larger supercell of 160 atoms", "program": "Our DFT code, after the semilocal runs in VASP 6.6.1, with our own scripts for the search, the relaxations and the size correction", "known_error": "As it's run here, against 42 measured levels of 3d metals on a site (19 in Si or Ge), this method was 0.23 eV off on average, or 19% of the gap (89% at worst), where guessing mid-gap is 24% off. Any that it didn't find in the gap (7) count as at its edge. That missed our pass mark, since it often mistook the change from one guest to another. It gave no value for 3 more. As it's run here, 27 levels of 3d metals were 0.44 eV from measured ones on average, or 51% of their mean depth. We count that as a miss. Any that it didn't find in the gap (7) count as at its edge. It gave no value for 3 more, which may be the harder ones. The tests of the method as it's run here weren't blind: the calculation, and our rules for which values count, were refined after results on those cases had been seen, though nothing was fitted to them."}, "values": {"host_band_gap_eV": 8.53, "stable_charges": [2, 1, 0, -1], "further_charges_may_be_stable": true, "transition_levels": [{"charges": "+2/+1", "above_valence_band_eV": 0.3, "below_conduction_band_eV": 8.22}, {"charges": "+1/0", "above_valence_band_eV": 1.82, "below_conduction_band_eV": 6.7}, {"charges": "0/-1", "above_valence_band_eV": 7.96, "below_conduction_band_eV": 0.57}], "capture_of_a_carrier": {"charge_before": 1, "captures": "electron", "zero_phonon_line_eV": 6.7, "relaxation_energy_eV": 1.37, "mean_phonon_energy_meV": 78, "huang_rhys_factor": 17.5, "classical_barrier_to_nonradiative_capture_eV": 5.19, "emission_peak_if_radiative_eV": 5.33, "emission_width_at_300_K_eV": 0.81}}}}, "agreement": "The functionals r²SCAN, HSE06 and DD-RSH-CAM agree that this defect can turn positive (a donor level) or negative (an acceptor level), and that it is stable at a charge of +2, +1, 0 and −1. A level counts here however deep it is, and needn't dope the crystal. Further charges may be stable in each. Of the levels that can be compared, (+2/+1) differs most: r²SCAN, HSE06 and DD-RSH-CAM put it 17%, 9% and 4% of the way up their gaps, and differ by 13% of the gap. These results aren't independent: the hybrids start from r²SCAN's structures and spins, or from each other's, and try no other charge, and r²SCAN takes HSE06's band edges. At a charge of +1 their spins differ, with a net moment of 1 μB in r²SCAN, 1 μB in HSE06 and 3 μB in DD-RSH-CAM.", "explaining_quantities": {"about": "These are for the first supercell, and the charges that came out stable, except those whose energy is only an estimate. Each functional relaxes from the last one's structure, and stops once it's predicted to gain under 8 meV more (16 in r²SCAN, after its first step), so distances may be a few hundredths of an Å off its own minimum, or still the last one's. One k-point can split bonds that should be equal, by as much as 6% for a soft centre in a narrow gap, and so a splitting of that size doesn't show a real distortion. A guest's move off its site may be false too. Orbitals are Kohn–Sham ones at the supercell's one k-point, which misses the band edges, and count from that functional's own valence-band top with no correction for the cell's charge, so they aren't transition levels. The nearest atoms needn't all be bonded.", "host_band_edges_on_r²SCAN's_structure_with_the_mean_potentials_aligned": {"r²SCAN": {"valence_band_top_eV": 0.0, "conduction_band_bottom_eV": 5.66}, "HSE06": {"valence_band_top_eV": -0.84, "conduction_band_bottom_eV": 5.7}}, "host_static_permittivity_in_r²SCAN_principal_values": [9.8, 9.8, 9.8], "r²SCAN": {"moments_and_shares": "within VASP's atomic spheres", "nearest_atoms_of_the_replaced_atom_Å": {"O": [2.1, 2.1, 2.1, 2.1, 2.1, 2.1]}, "by_charge": {"+2": {"no_atom_moved_in_this_functional": true, "nearest_atoms_Å": {"O": [1.93, 1.94, 1.94, 1.94, 1.94, 1.94]}, "guest_off_its_site_Å": 0.0, "largest_move_of_a_host_atom_Å": 0.17, "the_cell's_moment_μB": 0, "highest_filled_orbital": {"eV": -0.26, "percent_on_the_guest": 0}, "lowest_empty_orbital": {"eV": 1.17, "percent_on_the_guest": 57}}, "+1": {"no_atom_moved_in_this_functional": true, "nearest_atoms_Å": {"O": [1.96, 1.96, 1.97, 1.97, 2.12, 2.12]}, "guest_off_its_site_Å": 0.0, "largest_move_of_a_host_atom_Å": 0.14, "the_cell's_moment_μB": 1, "moment_on_the_guest_μB": 0.89, "highest_filled_orbital": {"eV": 0.5, "percent_on_the_guest": 44}, "lowest_empty_orbital": {"eV": 1.16, "percent_on_the_guest": 54}}, "0": {"no_atom_moved_in_this_functional": true, "nearest_atoms_Å": {"O": [2.11, 2.11, 2.11, 2.11, 2.12, 2.12]}, "guest_off_its_site_Å": 0.0, "largest_move_of_a_host_atom_Å": 0.02, "the_cell's_moment_μB": 2, "moment_on_the_guest_μB": 1.64, "highest_filled_orbital": {"eV": 0.67, "percent_on_the_guest": 47}, "lowest_empty_orbital": {"eV": 4.07, "percent_on_the_guest": 85}}, "-1": {"nearest_atoms_Å": {"O": [2.14, 2.14, 2.23, 2.24, 2.26, 2.26]}, "guest_off_its_site_Å": 0.0, "largest_move_of_a_host_atom_Å": 0.16, "the_cell's_moment_μB": 1, "moment_on_the_guest_μB": 0.93, "highest_filled_orbital": {"eV": 5.25, "percent_on_the_guest": 92}, "lowest_empty_orbital": {"eV": 6.31, "percent_on_the_guest": 56}}}}, "HSE06": {"moments_and_shares": "Hirshfeld's and Voronoi's, in our DFT code", "nearest_atoms_of_the_replaced_atom_Å": {"O": [2.1, 2.1, 2.1, 2.1, 2.1, 2.1]}, "by_charge": {"+2": {"nearest_atoms_Å": {"O": [1.91, 1.91, 1.91, 1.91, 1.91, 1.91]}, "guest_off_its_site_Å": 0.0, "largest_move_of_a_host_atom_Å": 0.19, "the_cell's_moment_μB": 0, "highest_filled_orbital": {"eV": -0.27, "percent_on_the_guest": 0}, "lowest_empty_orbital": {"eV": 2.67, "percent_on_the_guest": 51}}, "+1": {"nearest_atoms_Å": {"O": [1.94, 1.94, 1.95, 1.95, 2.12, 2.12]}, "guest_off_its_site_Å": 0.0, "largest_move_of_a_host_atom_Å": 0.16, "the_cell's_moment_μB": 1, "moment_on_the_guest_μB": 0.92, "highest_filled_orbital": {"eV": 0.14, "percent_on_the_guest": 21}, "lowest_empty_orbital": {"eV": 2.61, "percent_on_the_guest": 50}}, "0": {"nearest_atoms_Å": {"O": [2.1, 2.1, 2.1, 2.1, 2.1, 2.11]}, "guest_off_its_site_Å": 0.0, "largest_move_of_a_host_atom_Å": 0.01, "the_cell's_moment_μB": 2, "moment_on_the_guest_μB": 1.7, "highest_filled_orbital": {"eV": 0.39, "percent_on_the_guest": 26}, "lowest_empty_orbital": {"eV": 6.31, "percent_on_the_guest": 81}}, "-1": {"nearest_atoms_Å": {"O": [2.16, 2.16, 2.23, 2.23, 2.25, 2.26]}, "guest_off_its_site_Å": 0.0, "largest_move_of_a_host_atom_Å": 0.15, "the_cell's_moment_μB": 1, "moment_on_the_guest_μB": 0.93, "highest_filled_orbital": {"eV": 4.4, "percent_on_the_guest": 84}, "lowest_empty_orbital": {"eV": 7.26, "percent_on_the_guest": 3}}}}, "DD-RSH-CAM": {"moments_and_shares": "Hirshfeld's and Voronoi's, in our DFT code", "nearest_atoms_of_the_replaced_atom_Å": {"O": [2.1, 2.1, 2.1, 2.1, 2.1, 2.1]}, "by_charge": {"+2": {"nearest_atoms_Å": {"O": [1.95, 1.95, 1.95, 1.95, 1.96, 1.96]}, "guest_off_its_site_Å": 0.0, "largest_move_of_a_host_atom_Å": 0.15, "the_cell's_moment_μB": 0, "moment_on_the_guest_μB": 1.3, "highest_filled_orbital": {"eV": -0.16, "percent_on_the_guest": 1}, "lowest_empty_orbital": {"eV": 3.25, "percent_on_the_guest": 21}}, "+1": {"nearest_atoms_Å": {"O": [2.0, 2.0, 2.01, 2.01, 2.01, 2.01]}, "guest_off_its_site_Å": 0.0, "largest_move_of_a_host_atom_Å": 0.1, "the_cell's_moment_μB": 3, "moment_on_the_guest_μB": 2.44, "highest_filled_orbital": {"eV": -0.19, "percent_on_the_guest": 0}, "lowest_empty_orbital": {"eV": 6.21, "percent_on_the_guest": 86}}, "0": {"nearest_atoms_Å": {"O": [2.11, 2.11, 2.11, 2.11, 2.11, 2.11]}, "guest_off_its_site_Å": 0.0, "largest_move_of_a_host_atom_Å": 0.01, "the_cell's_moment_μB": 2, "moment_on_the_guest_μB": 1.82, "highest_filled_orbital": {"eV": -0.07, "percent_on_the_guest": 8}, "lowest_empty_orbital": {"eV": 9.23, "percent_on_the_guest": 2}}, "-1": {"nearest_atoms_Å": {"O": [2.17, 2.17, 2.23, 2.23, 2.26, 2.26]}, "guest_off_its_site_Å": 0.0, "largest_move_of_a_host_atom_Å": 0.16, "the_cell's_moment_μB": 1, "moment_on_the_guest_μB": 0.96, "highest_filled_orbital": {"eV": 3.78, "percent_on_the_guest": 81}, "lowest_empty_orbital": {"eV": 9.31, "percent_on_the_guest": 3}}}}}, "structure": {"host": {"relaxed_in": "r²SCAN", "relaxed_by": "our DFT code", "cell": {"a": 4.204}, "sites": [["Mg", "4a", 0, 0, 0], ["O", "4b", 0.5, 0.5, 0.5]], "starting_structure": "a measured one from the Crystallography Open Database"}, "defect_in_r²SCAN": {"supercell_vectors_Å": [[-6.306, 4.204, 6.306], [-6.306, -6.306, 4.204], [6.306, 4.204, 6.306]], "the_16_nearest_atoms_from_the_guest_by_charge_Å": {"+2": [["O", 0.0, 1.93, 0.0], ["O", 0.0, -1.94, 0.0], ["O", 0.0, 0.0, 1.94], ["O", 1.94, 0.0, 0.0], ["O", -1.94, 0.0, 0.0], ["O", 0.0, 0.0, -1.94], ["Mg", 0.0, 2.11, -2.11], ["Mg", 0.0, -2.11, -2.11], ["Mg", 0.0, 2.11, 2.12], ["Mg", 0.0, -2.11, 2.11], ["Mg", -2.11, -2.11, 0.0], ["Mg", -2.11, 0.0, 2.11], ["Mg", -2.11, 0.0, -2.11], ["Mg", 2.12, -2.11, 0.0], ["Mg", -2.12, 2.12, 0.0], ["Mg", 2.12, 0.0, -2.11]], "+1": [["O", -1.96, 0.0, 0.0], ["O", 1.96, 0.0, 0.0], ["O", 0.0, 1.97, 0.0], ["O", 0.0, -1.97, 0.0], ["O", 0.0, 0.0, 2.12], ["O", 0.0, 0.0, -2.12], ["Mg", 2.1, -2.1, 0.0], ["Mg", 0.0, 2.09, -2.12], ["Mg", 0.0, 2.08, 2.12], ["Mg", 0.0, -2.08, -2.12], ["Mg", 0.0, -2.09, 2.12], ["Mg", -2.1, 2.1, 0.0], ["Mg", -2.1, -2.1, 0.0], ["Mg", 2.1, 2.1, 0.0], ["Mg", -2.09, 0.0, 2.12], ["Mg", -2.09, 0.0, -2.12]], "0": [["O", 2.11, 0.0, 0.0], ["O", -2.11, 0.0, 0.0], ["O", 0.0, -2.11, 0.0], ["O", 0.0, 2.11, 0.0], ["O", 0.0, 0.0, -2.12], ["O", 0.0, 0.0, 2.12], ["Mg", 0.0, -2.09, -2.09], ["Mg", 0.0, -2.09, 2.09], ["Mg", 2.09, -2.09, 0.0], ["Mg", 0.0, 2.09, 2.09], ["Mg", -2.09, -2.09, 0.0], ["Mg", -2.09, 0.0, 2.09], ["Mg", 0.0, 2.09, -2.09], ["Mg", -2.09, 0.0, -2.09], ["Mg", 2.09, 0.0, -2.09], ["Mg", 2.09, 2.09, 0.0]], "-1": [["O", -2.14, 0.0, 0.0], ["O", 2.14, 0.0, 0.0], ["O", 0.0, 0.01, 2.23], ["O", 0.0, -0.01, -2.24], ["O", 0.0, 2.26, -0.01], ["O", 0.0, -2.26, 0.0], ["Mg", 0.0, 2.07, -2.07], ["Mg", 0.0, -2.07, 2.07], ["Mg", 0.0, 2.08, 2.06], ["Mg", 2.06, 2.09, 0.0], ["Mg", 0.0, -2.09, -2.07], ["Mg", 2.07, 0.0, 2.09], ["Mg", -2.07, 0.0, 2.08], ["Mg", 2.06, -2.09, 0.0], ["Mg", -2.06, 2.09, -0.01], ["Mg", 2.07, -0.01, -2.09]]}}}, "notes": {"on all the methods": ["Charges from +2 to −1 were calculated, in a supercell of 78 atoms whose images lie 9.9 Å apart. There, at one mean-value k-point, away from Γ, VASP relaxed 39 defect structures with PBEsol, and then, with r²SCAN, the best at each charge that the defect held. A relaxation stops, often at its first step in the second functional, once it is predicted to gain under 4 meV more in the first or 8 meV in the second (16 after its first step), and that gain is counted. One that runs out of steps may have up to 50 meV left. The size correction (after Kumagai and Oba) uses a static permittivity of 9.8. Of the structures in PBEsol, 16 began from random distortions, at charges of +2, +1, 0 and −1. Where PBEsol left other forms near the best there, the lowest few were relaxed in r²SCAN too. That stage found no clearly lower state that is counted.", "An electron that might trap itself beside it wasn't sought.", "Only the nearest neighbours are listed, so longer bonds may be left out.", "Every value leaves out spin–orbit coupling, which in r²SCAN hardly changes the host's gap.", "The host was relaxed with its symmetry kept. On a coarser k-mesh that both codes took, VASP's gap with the supercell's PAW files differs from our DFT code's in HSE06 by −0.033 eV (−0.5%), and in DD-RSH-CAM by −0.105 eV (−1.2%). The conduction-band bottom is set by our DFT code's gap, so depths below it from VASP's cells would change by as much against VASP's own.", "DD-RSH-CAM's share of exact exchange comes from the electronic permittivity in r²SCAN, and wasn't made self-consistent. Fitted to the screening in the random-phase approximation on r²SCAN's bands, its inverse range is 1.47 Å⁻¹.", "The search can still miss a lower structure. In 91 settled defects of a random sample, twelve further random starting structures at each charge that they held lowered the least energy at some Fermi level by over 0.1 eV in 11, in r²SCAN's first supercell. The median of those falls was 0.4 eV (17% of the gap), and the largest 1.9 eV. Counting unstable charges too, 27 of 424 states fell by over 0.1 eV. This record's values include no such further random structures.", "To scale any error here, 0.1 eV is 1.5% of this crystal's gap in HSE06. The tests and other runs of ours that the methods' notes cite mostly used earlier builds of the programs."], "on r²SCAN": ["Aligned by the mean electrostatic potential, HSE06's valence-band top lies 0.84 eV below r²SCAN's, and its conduction-band bottom 0.04 eV above r²SCAN's, whose gap is 5.66 eV with the supercell's settings. Unless it is said below, a deep level stays put while those edges move, so its depth changes by that edge's shift.", "With r²SCAN, VASP also relaxed the states that are stable or nearly so in a larger supercell, of 160 atoms whose images lie 12.6 Å apart, and corrected them likewise. That changed their energies by −0.12 eV at +2, −0.02 eV at +1, 0.00 eV at 0 and −0.03 eV at −1. The results include those changes, while the structures and the relaxation that follows a capture are the first cell's. Any other charge takes the change of the nearest one that was repeated. Counting from the valence-band top, the first cell alone gave (+2/+1) at 1.01 eV; (+1/0) at 1.48 eV; (0/−1) at 5.67 eV.", "At a charge of 0, with two unpaired electrons and 82% of the atoms' spin on one Ni, it has 6 O at 2.11 Å, where Mg had 6 O at 2.10 Å. At a charge of −1, with one unpaired electron and 92% of the atoms' spin on one Ni, it has 6 O at 2.14 to 2.26 Å, where Mg had 6 O at 2.10 Å. At a charge of +1, with one unpaired electron and 75% of the atoms' spin on one Ni, it has 6 O at 1.96 to 2.12 Å, where Mg had 6 O at 2.10 Å. At a charge of +2, it has 6 O at 1.94 Å, where Mg had 6 O at 2.10 Å.", "At a charge of +1 the defect can capture an electron from the conduction-band bottom, which frees 5.03 eV. The atoms then move, by 1.3 amu^½ Å in mass-weighted distance, and give 1.32 eV to phonons, so the emission peaks at 3.72 eV. Of that relaxation, 0.50 eV is the correction for the cell's size, mostly for the ions' polarisation beyond it. The motion and its forces are only those within the cell. By the forces that set off that motion, the phonons' mean energy is 71 meV, and so the Huang–Rhys factor is 18. That makes the band 0.72 eV wide at half its height in the cold, and 0.77 eV at 300 K. The two states' parabolas cross 2.6 eV up, which is the classical barrier to capture without light. Any error in HSE06's gap passes into these energies. Stiff modes rule the phonons' mean energy, so the Huang–Rhys factor is a lower bound. This isn't the light of a transition within Ni's own d or f shells, which wasn't calculated. In our tests of an earlier version of this method in GaN, emission peaks were 0.15 to 0.9 eV too low, or 4 to 26% of its gap.", "Where Ni has a partly filled d or f shell, its levels are less sure, since r²SCAN misplaces such a shell. The search stops at a charge of −1, though the defect may have room for more electrons. So a level may be missing, and the formation energy too high where the Fermi level is high. Runs beyond it were made, but some didn't settle or moved atoms too far out for this cell.", "These numbers aren't settled, and are only for information. In mid-gap the formation energy came out at 0.08 eV.", "O₂ is taken as no richer than at 1000 K and 1 bar, and all else is at 0 K. With the Fermi level less than 1.42 eV above the valence-band top, or less than 0.82 eV below the conduction-band bottom, its energy is below zero, so it would form until it had pushed the Fermi level back.", "HSE06 often makes so wide a gap too narrow, by a few tenths of an eV or, in the widest, by over 2 eV, so levels may lie further from one edge or both than is given, and one just inside the true gap may be missed. The edges' error also passes into the formation energies of charged states, and of those with a shallow or localised carrier.", "The chemical potentials rest on energies at 0 K in r²SCAN, by our DFT code, of the elements, the host and any competing phases, each relaxed within its symmetry and searched for lower magnetic states in small cells. Those phases were picked from lists of known and predicted crystals by earlier calculations and learned potentials' estimates, so one may have been missed. Unmeasured cells that seem to be only the host with a little of the guest weren't counted.", "The formation energy depends only on the difference between the two chemical potentials, and other pairs may give the same.", "The potentials depend on a compound of which our lists have no measured structure. If it isn't really so stable, the defect would usually cost less."], "on HSE06": ["Our DFT code then relaxed the perfect cell and seven of the defect's structures in HSE06, on the same lattice. The perfect cell's atoms hardly moved. The valence-band top is the perfect cell's highest level, moved by HSE06's step from its k-point to the true top, and the gap of 6.5 eV is HSE06's by our DFT code.", "At each structure's end our DFT code searched for a lower electronic state, with the net spin free. The atoms were held in that search, so it can miss a state that is lower only once they have moved. For the states that count it found none more than 0.03 eV lower.", "At a charge of +2 the defect was also relaxed from the structure and spin that it has in DD-RSH-CAM, which gave no clearly lower state that it holds tightly. At a charge of +1 the defect was also relaxed from the structure and spin that it has in DD-RSH-CAM, which gave no clearly lower state that it holds tightly.", "With r²SCAN, VASP also relaxed the states that are stable or nearly so in a larger supercell, of 160 atoms whose images lie 12.6 Å apart, and corrected them likewise. That changed their energies by −0.12 eV at +2, −0.02 eV at +1, 0.00 eV at 0 and −0.03 eV at −1. HSE06 wasn't run in that cell, and its energies at those charges are given the same changes. Any other charge takes the change of the nearest one that was repeated.", "As the Fermi level rises through the gap, the defect's charge goes from +2 to +1, then 0, then −1. (+2/+1) lies 0.57 eV above the valence-band top and 5.96 eV below the conduction-band bottom. (+1/0) lies 1.00 eV above the valence-band top and 5.53 eV below the conduction-band bottom. (0/−1) lies 5.49 eV above the valence-band top and 1.05 eV below the conduction-band bottom.", "Counting from the valence-band top, the study from r²SCAN's energies, in the same gap, has (+2/+1) at 1.11 eV; (+1/0) at 1.50 eV; (0/−1) at 5.64 eV.", "At a charge of 0, with two unpaired electrons and 85% of the atoms' spin on one Ni, it has 6 O at 2.10 Å, where Mg had 6 O at 2.10 Å. At a charge of +1, with one unpaired electron and 76% of the atoms' spin on one Ni, it has 6 O at 1.94 to 2.12 Å, where Mg had 6 O at 2.10 Å. At a charge of −1, with one unpaired electron and 93% of the atoms' spin on one Ni, it has 6 O at 2.16 to 2.26 Å, where Mg had 6 O at 2.10 Å. At a charge of +2, it has 6 O at 1.91 Å, where Mg had 6 O at 2.10 Å.", "The defect's own relaxation in HSE06 gained 0.04 eV at +2, 0.02 eV at +1, 0.01 eV at 0 and 0.01 eV at −1.", "At a charge of −1 the defect can capture a hole from the valence-band top, which frees 5.49 eV. The atoms then move, by 1.4 amu^½ Å in mass-weighted distance, and give 1.38 eV to phonons, so the emission peaks at 4.11 eV. Of that relaxation, 0.53 eV is the correction for the cell's size, mostly for the ions' polarisation beyond it. The motion and its forces are only those within the cell. By the forces that set off that motion, the phonons' mean energy is 72 meV, and so the Huang–Rhys factor is 19. That makes the band 0.74 eV wide at half its height in the cold, and 0.79 eV at 300 K. The two states' parabolas cross 3.1 eV up, which is the classical barrier to capture without light. Any error in HSE06's gap passes into these energies. Stiff modes rule the phonons' mean energy, so the Huang–Rhys factor is a lower bound. This isn't the light of a transition within Ni's own d or f shells, which wasn't calculated. This hybrid's light, as it's calculated here, wasn't checked against measurement.", "Where Ni has a partly filled d or f shell, its levels are less sure, since its starting structures and spins come from semilocal functionals, and a hybrid too can misplace such a shell. The search stops at a charge of −1, though the defect may have room for more electrons. So a level may be missing where the Fermi level is high. Runs beyond it were made, but some didn't settle or moved atoms too far out for this cell.", "HSE06 often makes so wide a gap too narrow, by a few tenths of an eV or, in the widest, by over 2 eV, so levels may lie further from one edge or both than is given, and one just inside the true gap may be missed."], "on DD-RSH-CAM": ["Our DFT code then relaxed the perfect cell and seven of the defect's structures in DD-RSH-CAM, on the same lattice. The perfect cell's atoms hardly moved. The valence-band top is the perfect cell's highest level, moved by DD-RSH-CAM's step from its k-point to the true top, and the gap of 8.5 eV is DD-RSH-CAM's by our DFT code. DD-RSH-CAM's share of exact exchange falls from 100% at short range to 33% at long range, which is the inverse of the crystal's electronic permittivity, and is half way between at 0.3 Å.", "At each structure's end our DFT code searched for a lower electronic state, with the net spin free. The atoms were held in that search, so it can miss a state that is lower only once they have moved. At a charge of +2 the state that counts is that search's, with opposed moments and no net spin, and lies 0.33 eV below the state with no net spin from which the search began, which is part of its gain on relaxing. At a charge of +1 the state that counts is that search's, with three unpaired electrons, and lies 0.60 eV below the state with one unpaired electron from which the search began, which is part of its gain on relaxing.", "At a charge of +2 the defect was also relaxed from the structure and spin that it has in HSE06, which gave no clearly lower state that it holds tightly. At a charge of +1 the defect was also relaxed from the structure and spin that it has in HSE06, which gave no clearly lower state that it holds tightly.", "With r²SCAN, VASP also relaxed the states that are stable or nearly so in a larger supercell, of 160 atoms whose images lie 12.6 Å apart, and corrected them likewise. That changed their energies by −0.12 eV at +2, −0.02 eV at +1, 0.00 eV at 0 and −0.03 eV at −1. DD-RSH-CAM wasn't run in that cell, and its energies at those charges are given the same changes. Any other charge takes the change of the nearest one that was repeated.", "As the Fermi level rises through the gap, the defect's charge goes from +2 to +1, then 0, then −1. (+2/+1) lies 0.30 eV above the valence-band top and 8.22 eV below the conduction-band bottom. (+1/0) lies 1.82 eV above the valence-band top and 6.70 eV below the conduction-band bottom. (0/−1) lies 7.96 eV above the valence-band top and 0.57 eV below the conduction-band bottom.", "Counting from the valence-band top, the study from r²SCAN's energies, in HSE06's gap of 6.5 eV, has (+2/+1) at 1.11 eV; (+1/0) at 1.50 eV; (0/−1) at 5.64 eV. That puts (+2/+1) 5.43 eV, (+1/0) 5.03 eV and (0/−1) 0.90 eV below HSE06's conduction-band bottom.", "At a charge of 0, with two unpaired electrons and 91% of the atoms' spin on one Ni, it has 6 O at 2.11 Å, where Mg had 6 O at 2.10 Å. At a charge of +1, with three unpaired electrons and 81% of the atoms' spin on one Ni, it has 6 O at 2.01 Å, where Mg had 6 O at 2.10 Å. At a charge of −1, with one unpaired electron and 95% of the atoms' spin on one Ni, it has 6 O at 2.17 to 2.26 Å, where Mg had 6 O at 2.10 Å. At a charge of +2, it has 6 O at 1.95 Å, where Mg had 6 O at 2.10 Å.", "The defect's own relaxation in DD-RSH-CAM gained 0.51 eV at +2, 0.62 eV at +1, 0.01 eV at 0 and 0.02 eV at −1.", "At a charge of +1 the defect can capture an electron from the conduction-band bottom, which frees 6.70 eV. The atoms then move, by 1.1 amu^½ Å in mass-weighted distance, and give 1.37 eV to phonons, so the emission peaks at 5.33 eV. Of that relaxation, 0.54 eV is the correction for the cell's size, mostly for the ions' polarisation beyond it. The motion and its forces are only those within the cell. By the forces that set off that motion, the phonons' mean energy is 78 meV, and so the Huang–Rhys factor is 18. That makes the band 0.77 eV wide at half its height in the cold, and 0.81 eV at 300 K. The two states' parabolas cross 5.2 eV up, which is the classical barrier to capture without light. Any error in DD-RSH-CAM's gap passes into these energies. Stiff modes rule the phonons' mean energy, so the Huang–Rhys factor is a lower bound. This isn't the light of a transition within Ni's own d or f shells, which wasn't calculated. This hybrid's light, as it's calculated here, wasn't checked against measurement.", "Where Ni has a partly filled d or f shell, its levels are less sure, since its starting structures and spins come from semilocal functionals, and a hybrid too can misplace such a shell. The search stops at a charge of −1, though the defect may have room for more electrons. So a level may be missing where the Fermi level is high. Runs beyond it were made, but some didn't settle or moved atoms too far out for this cell.", "In our tests on oxides of Zn, Cd or main-group metals, DD-RSH-CAM's gap was usually wider than the measured one, in nine of them by 0.7 eV on average. So this gap may be too wide, and levels may lie nearer one edge or both than is given."]}, "run_times": ["HSE06 single point, with a search for lower states, in our DFT code, 2 runs (78 atoms): 170 to 609 s each on 8 vCPUs (AMD EPYC, Intel Xeon).", "HSE06 relaxation, with a search for lower states, in our DFT code, 8 runs (78 atoms): 87 to 2,492 s each on 8 vCPUs (AMD EPYC, Intel Xeon).", "HSE06 band edges of the host in our DFT code (2 atoms): 5 s on 16 vCPUs (AMD EPYC).", "DD-RSH-CAM single point, with a search for lower states, in our DFT code, 2 runs (78 atoms): 275 to 703 s each on 8 vCPUs (AMD EPYC, Intel Xeon).", "DD-RSH-CAM relaxation, with a search for lower states, in our DFT code, 8 runs (78 atoms): 150 to 16,660 s each on 8 vCPUs (AMD EPYC, Intel Xeon).", "DD-RSH-CAM band edges of the host in our DFT code (2 atoms): 6 s on 16 vCPUs (AMD EPYC).", "HSE06 single point of a reference in our DFT code, 2 runs (1 to 2 atoms): 24 to 104 s each on 8 vCPUs (AMD EPYC).", "r²SCAN single point, with a search for lower states, in our DFT code, 5 runs (78 atoms): 38 to 142 s each on 8 vCPUs (AMD EPYC, Intel Xeon).", "r²SCAN single point of a reference in our DFT code, 2 runs (1 to 2 atoms): 4 to 5 s each on 8 vCPUs (AMD EPYC).", "G₀W₀ of the host in our DFT code (2 atoms): 4 s on 32 vCPUs (AMD EPYC).", "G₀W₀ of a doped supercell in our DFT code (78 atoms): 173 s on 16 vCPUs (Intel Xeon)."]}